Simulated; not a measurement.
{"molecule": "Fe(iPr-amd)2", "what": "The cross section and rate for the ionisation of bis(N,N'-diisopropylacetamidinato)iron by electrons, with its polarisability, in the gas", "formula": "C16H34FeN4", "ligands": {"iPr-amd": "N,N'-diisopropylacetamidinato"}, "about": "Each species is calculated as one molecule in vacuum, in its lowest form found. Molecules are chosen to fill series, and some have never been made.", "series": ["The ions of M(iPr-amd)2, in the gas", "The ions of FeX2, in the gas"], "method": {"structure": "The lowest form found of the neutral, a quintet, from starts that the learned potential OrbMol-v2 proposed. It was relaxed in ωB97X-D3(BJ), in PySCF.", "cross_section": "The binary-encounter-Bethe (BEB) model of Kim and Rudd (Phys. Rev. A 50, 3954), a formula with no fitted constant, on the binding and kinetic energies of Hartree–Fock orbitals from PySCF 2.15.1. Those are in def2-TZVP. The level with the largest share (71%) of the orbital that ωB97X-D3(BJ)'s ion lacks is moved to ωB97M-V's vertical ionisation energy, as is any that lies above that, and the others keep Hartree–Fock's energies, which are often too deep. The rates depend strongly on those levels, so they're rougher than the peak. It's the total over all the ions that a collision gives, but leaves out excitation followed by autoionisation. Orbitals of like energies are listed together. Atoms beyond Ne have that basis uncontracted, and SBKJC core potentials, after Huo and Kim (Chem. Phys. Lett. 319, 576). Ionisation from those cores is left out.", "on_G₀W₀'s_levels": "The same sum, on ωB97X-D3(BJ)'s orbitals in that basis, with their binding energies from PySCF's G₀W₀ (density-fitted, by analytic continuation), and with no level moved. Each estimates a band of the photoelectron spectrum, without spin–orbit coupling, though beyond about 20 eV a real band often breaks up into satellites. Levels that DFT puts deeper than 40 eV only keep DFT's energies, and are marked so. A level's make-up is Löwdin's, in the free atoms' orbitals. Each spin has levels of its own, which only roughly stand for the ion's multiplets.", "dipole_and_polarisability": "ωB97M-V without its VV10 term, in PySCF, with all electrons in x2c-TZVPPall and diffuse functions. The polarisability is the electronic part alone, from the dipole in small static fields."}, "checks_against_measurements": ["On 1 measured peak cross section of a transition metal's compound, BEB on Hartree–Fock's levels is off by 0.30 Å² (2.0%), but that is too few to judge. BEB on G₀W₀'s levels is off by 9.7%.", "The rates, and the cross sections away from the peak, aren't checked.", "On 23 measured first photoelectron bands of transition metals' compounds (mostly closed shells), G₀W₀ is off by a mean of 0.25 eV (2.6%) and at most 0.7 eV, which passes the limit of 5% that was set beforehand. Their deeper levels aren't checked.", "On 16 measured polarisabilities (of hydrides, halides, three metallocenes and OsO4), ωB97M-V is off by a mean of 0.31 Å³ (3.6%), which passes the limit of 6% that was set beforehand, as do its trends. It had no case like this one, so this counts as unchecked."], "vertical_ionisation_energy_eV": {"ωB97M-V": 6.36, "PBE0-D3(BJ)": 6.0, "r²SCAN-D4": 5.65, "B2GP-PLYP-D3(BJ)": 6.29}, "Hartree–Fock_orbitals_[binding_eV,kinetic_eV,electrons]": [[8.1, 47.5, 3], [8.2, 57.4, 1], [9.8, 148.0, 1, "moved to the ionisation energy"], [10.2, 75.6, 1], [10.4, 70.1, 1], [10.5, 48.8, 2], [11.5, 42.0, 3], [11.6, 47.0, 1], [11.9, 37.1, 4], [12.7, 38.3, 4], [13.1, 32.5, 7], [13.1, 41.5, 1], [13.3, 32.0, 3], [13.4, 37.0, 2], [13.6, 35.0, 3], [14.0, 99.0, 1], [14.3, 27.4, 3], [14.3, 29.0, 8], [14.5, 97.6, 1], [14.9, 29.2, 4], [15.3, 31.1, 6], [15.5, 27.3, 2], [16.0, 28.5, 3], [16.2, 36.2, 4], [16.4, 27.1, 4], [16.4, 54.5, 1], [16.8, 111.6, 1], [16.8, 174.9, 2], [17.4, 37.1, 1], [17.5, 34.0, 2], [17.7, 105.5, 1], [17.9, 63.5, 1], [18.1, 30.4, 2], [18.3, 42.6, 1], [18.3, 66.9, 1], [19.1, 36.4, 3], [19.1, 42.8, 1], [20.7, 39.3, 4], [22.4, 39.7, 4], [25.0, 34.9, 8], [26.6, 37.1, 4], [26.9, 42.7, 4], [28.5, 37.6, 4], [31.3, 46.2, 4], [34.0, 48.3, 4], [65.5, 102.6, 1], [67.1, 102.3, 2], [78.7, 105.3, 2], [80.6, 105.7, 1], [108.1, 55.7, 1], [118.8, 56.8, 1], [305.6, 435.9, 32], [421.9, 601.8, 8]], "BEB_cross_section_Å²": {"8 eV": 0.0918, "10 eV": 0.804, "12 eV": 1.87, "15 eV": 5.68, "20 eV": 16.3, "30 eV": 32.7, "50 eV": 47.3, "70 eV": 51.0, "100 eV": 50.3, "200 eV": 40.8, "500 eV": 24.4, "1000 eV": 14.9}, "its_peak": {"eV": 79, "Å²": 51.2}, "BEB_rate_coefficient_for_Maxwellian_electrons_m³_per_s": {"kT = 2 eV": {"value": 1.3e-15, "with_the_methods'_highest_and_lowest_ionisation_energies": [1.3e-15, 1.4e-15]}, "kT = 3 eV": {"value": 9.3e-15, "with_the_methods'_highest_and_lowest_ionisation_energies": [9.3e-15, 9.7e-15]}, "kT = 5 eV": {"value": 6e-14, "with_the_methods'_highest_and_lowest_ionisation_energies": [6e-14, 6.1e-14]}, "kT = 10 eV": {"value": 3.3e-13, "with_the_methods'_highest_and_lowest_ionisation_energies": [3.3e-13, 3.3e-13]}}, "on_G₀W₀'s_levels": {"G₀W₀_levels_[binding_eV,kinetic_eV,electrons,make-up]": [[6.6, 121.5, 1, "55% Fe 3d, 32% N 2p"], [7.2, 56.3, 2, "82% N 2p"], [7.3, 49.4, 1, "85% N 2p"], [7.3, 85.4, 1, "53% N 2p, 33% Fe 3d"], [7.9, 118.1, 1, "42% N 2p, 31% Fe 3d"], [8.3, 116.1, 1, "39% N 2p, 34% Fe 3d"], [9.0, 64.7, 1, "58% N 2p, 20% C 2p"], [9.2, 160.1, 1, "79% Fe 3d"], [9.3, 49.7, 1, "59% N 2p, 22% C 2p"], [10.3, 45.2, 3, "46% N 2p, 22% C 2p"], [10.6, 59.1, 1, "33% C 2p, 31% N 2p"], [10.9, 38.0, 3, "58% C 2p, 23% N 2p"], [10.9, 41.1, 1, "57% C 2p, 27% N 2p"], [11.6, 45.4, 1, "64% C 2p, 25% H 1s"], [11.6, 50.7, 1, "52% C 2p, 34% H 1s"], [11.7, 157.1, 1, "76% Fe 3d"], [11.8, 39.3, 2, "58% C 2p, 21% H 1s"], [11.9, 141.2, 1, "66% Fe 3d"], [12.0, 49.0, 2, "54% C 2p, 24% H 1s"], [12.0, 52.3, 1, "49% C 2p, 34% H 1s"], [12.0, 61.6, 1, "53% C 2p, 26% H 1s"], [12.2, 33.3, 6, "58% C 2p, 31% H 1s"], [12.3, 40.7, 2, "48% C 2p, 29% H 1s"], [12.5, 34.4, 3, "49% C 2p, 31% H 1s"], [12.5, 36.5, 1, "44% C 2p, 32% H 1s"], [12.5, 88.4, 1, "38% Fe 3d, 23% C 2p"], [13.1, 48.4, 2, "48% C 2p, 31% H 1s"], [13.2, 56.8, 1, "46% C 2p, 25% H 1s"], [13.4, 27.9, 3, "59% C 2p, 37% H 1s"], [13.4, 31.2, 7, "56% C 2p, 35% H 1s"], [13.8, 29.5, 1, "64% C 2p, 31% H 1s"], [14.0, 30.5, 7, "65% C 2p, 27% H 1s"], [14.4, 29.0, 3, "60% C 2p, 31% H 1s"], [14.4, 34.9, 1, "56% C 2p, 30% H 1s"], [14.9, 29.1, 6, "65% C 2p, 24% H 1s"], [15.1, 27.8, 5, "62% C 2p, 21% H 1s"], [15.1, 32.9, 1, "55% C 2p"], [15.8, 35.4, 4, "58% C 2p"], [16.4, 31.0, 4, "56% C 2p, 22% N 2p"], [17.1, 35.8, 4, "46% C 2p"], [18.5, 39.6, 4, "31% C 2p, 28% H 1s"], [19.8, 40.7, 4, "30% C 2s, 23% N 2p"], [22.0, 35.8, 8, "48% C 2s, 33% H 1s"], [23.1, 38.3, 4, "42% C 2s, 26% H 1s"], [23.1, 43.6, 4, "37% C 2s, 24% C 2p"], [24.6, 38.7, 4, "59% C 2s"], [26.4, 46.5, 4, "33% N 2s, 31% C 2s"], [28.5, 49.0, 4, "40% N 2s, 35% C 2s"], [60.1, 102.6, 3, "100% Fe 3p", "DFT's"], [65.2, 104.5, 2, "100% Fe 3p", "DFT's"], [66.6, 105.1, 1, "100% Fe 3p", "DFT's"], [95.6, 55.6, 1, "99% Fe 3s", "DFT's"], [100.9, 56.5, 1, "99% Fe 3s", "DFT's"], [279.6, 435.5, 32, "99% C 1s", "DFT's"], [391.0, 601.3, 8, "100% N 1s", "DFT's"]], "BEB_cross_section_Å²": {"8 eV": 0.356, "10 eV": 1.48, "12 eV": 3.26, "15 eV": 9.17, "20 eV": 22.1, "30 eV": 40.9, "50 eV": 56.4, "70 eV": 59.9, "100 eV": 58.5, "200 eV": 46.9, "500 eV": 27.9, "1000 eV": 17.0}, "its_peak": {"eV": 76, "Å²": 60.0}, "BEB_rate_coefficient_for_Maxwellian_electrons_m³_per_s": {"kT = 2 eV": 2.2e-15, "kT = 3 eV": 1.4e-14, "kT = 5 eV": 8.4e-14, "kT = 10 eV": 4.2e-13}, "agreement": "Its first level, at 6.57 eV, is 3% above ωB97M-V's vertical ionisation energy. Its peak is 17% above that on Hartree–Fock's levels, and its rate at kT = 3 eV is 54% above theirs."}, "in_ωB97M-V": {"dipole_moment_D": 0.06, "mean_polarisability_Å³": 38.7}, "atoms_in_ωB97X-D3(BJ)_Å": "Fe 0.000 0.000 0.000; C 1.031 0.362 -3.494; C 1.587 1.425 -2.547; C 3.091 1.237 -2.325; N 0.861 1.337 -1.295; C 0.765 2.310 -0.394; C 1.247 3.726 -0.602; N 0.200 1.898 0.738; C -0.175 2.772 1.832; C -0.041 1.993 3.141; C -1.604 3.293 1.644; H 1.161 -0.640 -3.052; H 1.545 0.382 -4.468; H -0.046 0.519 -3.659; H 1.423 2.413 -3.020; H 3.649 1.276 -3.276; H 3.493 2.017 -1.658; H 3.278 0.260 -1.851; H 2.057 3.953 0.108; H 1.622 3.887 -1.620; H 0.432 4.439 -0.412; H 0.509 3.640 1.883; H -0.327 2.609 4.008; H -0.694 1.104 3.114; H 0.994 1.645 3.280; H -2.304 2.443 1.592; H -1.910 3.948 2.477; H -1.698 3.862 0.705; C -2.967 -0.701 -2.025; C -2.768 -1.637 -0.834; C -3.816 -1.380 0.254; N -1.426 -1.438 -0.323; C -0.750 -2.310 0.419; C -1.198 -3.723 0.707; N 0.378 -1.798 0.902; C 1.388 -2.560 1.610; C 2.410 -3.146 0.630; C 2.064 -1.639 2.625; H -3.973 -0.809 -2.458; H -2.836 0.347 -1.704; H -2.220 -0.908 -2.807; H -2.892 -2.675 -1.200; H -3.683 -2.069 1.103; H -3.709 -0.351 0.637; H -4.841 -1.504 -0.133; H -0.412 -4.439 0.426; H -1.384 -3.843 1.786; H -2.117 -3.982 0.167; H 0.921 -3.393 2.167; H 3.195 -3.716 1.155; H 2.890 -2.331 0.064; H 1.924 -3.816 -0.096; H 2.523 -0.781 2.105; H 1.327 -1.242 3.340; H 2.852 -2.167 3.186", "run_times": ["ωB97X-D3(BJ) relaxations of a neutral species, with its vibrations, and its single points in four functionals and with spin–orbit coupling, and its ions at that structure, its Hartree–Fock orbitals and its dipole in small fields, in PySCF (55 atoms): 14,617 s on 32 vCPUs (AMD EPYC).", "ωB97X-D3(BJ) single points of a neutral and its cation, with the neutral's Hartree–Fock orbitals and G0W0 levels, in PySCF (55 atoms): 13,021 s on 60 vCPUs (AMD EPYC)."]}